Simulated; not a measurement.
{"formula": "HfS3", "space_group": "P2_1/m", "property": "point defect", "of": {"defect": "N on S's site", "site": ["S", "2e", 0.6233, 0.25, 0.8301]}, "method": {"name": "HSE06 supercell at one k-point, with the atoms held where r²SCAN+rVV10 left them after a search in PBEsol, and corrected for its size", "program": "VASP 6.6.1, with our DFT code for the band gap and the permittivities, and pydefect 0.10.1 for the correction", "known_error": "Only two deep acceptors' levels were checked, which were 0.06 and 0.13 eV deeper than measured."}, "notes": ["VASP then ran HSE06 on three of the defect's structures and on the perfect cell, with the atoms held. Those are the states that were stable in r²SCAN or might become so, and the hybrid hasn't tested any other charge. The valence-band top is the perfect cell's highest level, moved by r²SCAN's step from its k-point to the true top, and the gap of 2.0 eV is HSE06's by our DFT code. These values leave out spin–orbit coupling, which hardly changes the ground state's gap.", "Only the nearest neighbours are listed, so longer bonds may be left out.", "The remaining notes are on the crystal's structure and ground state.", "The gap in r²SCAN+rVV10 is typically 20 to 30% too narrow, by our tests."], "caution": "Some of these results are doubtful; see the notes after them.", "values": {"host_band_gap_eV": 1.97, "stable_charges": [1, 0, -1], "transition_levels": [{"charges": "+1/0", "above_valence_band_eV": 0.17, "below_conduction_band_eV": 1.8}, {"charges": "0/-1", "above_valence_band_eV": 1.25, "below_conduction_band_eV": 0.72}]}, "structure": {"cell": {"a": 5.104, "b": 3.596, "c": 8.987, "beta": 97.43}, "sites": [["Hf", "2e", 0.2149, 0.25, 0.3453], ["S", "2e", 0.0302, 0.25, 0.8277], ["S", "2e", 0.6233, 0.25, 0.8301], ["S", "2e", 0.7377, 0.25, 0.4466]], "relaxed_in": "r²SCAN+rVV10", "starting_structure": "a calculated one from the Materials Project"}, "ground_state": {"method": "r²SCAN+rVV10", "program": "our DFT code", "energy_above_hull_meV_per_atom": 0, "magnetic_order": "none"}, "notes_on_the_results": {"notes": ["Charges from +1 to −1 were calculated, in a supercell of 48 atoms whose images lie 9.7 Å apart. There, at one k-point, VASP relaxed eleven defect structures with PBEsol, and then, with r²SCAN+rVV10, the best at each charge that the defect held. A relaxation stops, often at its first step in the second functional, once it is predicted to gain under 4 meV more in the first or 8 meV in the second, and that gain is counted. One that runs out of steps may have up to 50 meV left. The size correction (after Kumagai and Oba) uses a static permittivity of 5.8 to 14.6 by axis. Of three sites it is on the one that is lowest at a charge of −1, by 0.01 and 0.53 eV in PBEsol. Its other charges were started only there, and on another site its levels may differ.", "As the Fermi level rises through the gap, the defect's charge goes from +1 to 0, then −1. (+1/0) lies 0.17 eV above the valence-band top and 1.80 eV below the conduction-band bottom. (0/−1) lies 1.25 eV above the valence-band top and 0.72 eV below the conduction-band bottom.", "Counting from the valence-band top, the study from r²SCAN+rVV10's energies, in the same gap, has (+1/0) at 0.28 eV; (0/−1) at 1.22 eV.", "At a charge of −1, it has 1 S at 1.78 Å and 2 Hf at 2.07 Å, where S had 1 S at 2.08 Å, and lies 0.6 Å off the site. At a charge of 0, with one unpaired electron and 85% of the atoms' spin on one N and one S, it has 1 S at 1.67 Å, where S had 1 S at 2.08 Å, and lies 0.8 Å off the site. At a charge of +1, it has 1 S at 1.63 Å, where S had 1 S at 2.08 Å, and lies 1.0 Å off the site.", "At a charge of +1, HSE06 leaves a force of 0.9 eV/Å, net of any in the perfect cell, on an atom, so that state might gain up to some tenths of an eV by relaxing."]}, "run_times": {"this_property": ["Our DFT code, r²SCAN single point, 2 runs (8 atoms): 3 s (60 k-points) and 7 s (252 k-points) on 4 vCPUs (AMD EPYC).", "Our DFT code, r²SCAN single point with band energies, 4 runs (8 atoms): from 4 s (60 k-points, bands at 11 k-points) to 10 s (120 k-points, bands at 4 k-points) on 4 vCPUs, summing to 27 s.", "Our DFT code, HSE06 single point with band energies (8 atoms, 96 k-points, bands at 4 k-points): 96 s on 16 vCPUs (Intel Xeon).", "Our DFT code, r²SCAN DFPT Γ-point phonons, permittivity and Born charges with their ground state (8 atoms, 96 k-points, 640-point k-mesh for the field's response in a reduced basis): 3.9 min on 16 vCPUs (AMD EPYC).", "pydefect, finite-size charge corrections, 12 runs: 2 to 3 s each on 4 vCPUs (Intel Xeon), summing to 26 s.", "Its runs, timed or not, include those on the perfect crystal, and the semilocal search for the defect's structures."]}}